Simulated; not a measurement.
{"formula": "NaFePO4", "space_group": "Pnma", "property": "phonon spectrum", "method": {"name": "harmonic phonons by finite displacements in r²SCAN+U", "program": "The DFT code for the forces and phonopy 4.13 for the interpolation, with our own scripts for the force constants and sums", "known_error": "In our tests of r²SCAN on magnetic insulators, mostly with a U, the highest optical frequency at Γ, without any longitudinal shift, was typically 1% from the measured one and at worst 35% (17 crystals), and the entropy, which lacks the spins' part, up to 22% too low (4)."}, "notes": ["The force constants are from frozen waves at 8 distinct wavevectors, on a superlattice that is at least 9 Å across.", "The LO–TO splitting is from Born charges and ε∞ found by perturbation theory with PBEsol+U, on the crystal as relaxed in PBEsol+U, with a U of 3.5 eV on Fe, so the longitudinal modes and the highest frequency are less sure than the rest.", "The optical frequencies at Γ are without the shift of the longitudinal modes.", "On a superlattice under 10 Å across the displacements may be off by 5% or more, since it has few of the long waves on which they rest.", "The sums over the modes are given whether or not the crystal survives to each temperature, and leave out anharmonicity, thermal expansion and the spins' part.", "An instability between the calculated wavevectors could be missed, as could a weak one to a uniform strain.", "The Debye temperature is that of a Debye spectrum with the same mean frequency, and can lie far from the usual one, which rests on the sound waves.", "The dispersion's lines are in the reciprocal axes of the conventional cell, and run from Γ up to the wave that doubles the primitive cell. A point with * is interpolated, which is least sure for the lowest branches, and can make a real mode imaginary. At ζ = 0 the longitudinal modes have their shift for that direction. On a superlattice under 10 Å across, a low mode with * can be off by half or more, as one was in our test of HfVGe.", "Wavevectors q are in the reciprocal axes of the conventional cell.", "The remaining notes are on the crystal's structure and ground state.", "A real form can lie above another if it is made at high pressure or temperature. DFT can also misrank two forms, as r²SCAN puts rutile above anatase, and hcp Co above bcc.", "In our tests on oxides, the gap in r²SCAN with a U missed measured ones by 0.5 eV on average, and was about as often too wide as too narrow.", "r²SCAN+U can choose the wrong magnetic order, or give one to a crystal that really has none."], "caution": "The crystal's structure or ground state is in some doubt; see the notes after the results.", "structure": {"cell": {"a": 10.4, "b": 6.209, "c": 4.966}, "sites": [["Na", "4a", 0, 0, 0], ["Fe", "4c", 0.2143, 0.25, 0.4819], ["P", "4c", 0.3928, 0.25, 0.94], ["O", "4c", 0.0322, 0.25, 0.6647], ["O", "4c", 0.3889, 0.25, 0.2475], ["O", "8d", 0.1777, 0.5531, 0.3129]], "relaxed_in": "r²SCAN+U (U = 2.5 eV on Fe)", "starting_structure": "a measured one from the Crystallography Open Database"}, "values": {"has_imaginary_modes": false, "highest_frequency_cm-1": 1145, "optical_frequencies_at_gamma_cm-1": [60, 97, 104, 105, 106, 110, 132, 152, 153, 159, 161, 161, 162, 165, 170, 177, 184, 184, 191, 208, 210, 210, 219, 233, 236, 240, 241, 241, 248, 257, 267, 268, 268, 269, 270, 281, 299, 301, 310, 311, 311, 313, 314, 336, 339, 404, 414, 427, 436, 451, 461, 484, 496, 533, 534, 561, 561, 566, 570, 571, 585, 604, 610, 621, 626, 929, 933, 934, 936, 940, 940, 976, 983, 1003, 1017, 1020, 1053, 1056, 1076, 1080, 1122], "highest_longitudinal_frequency_at_gamma_cm-1": 1145, "frequencies_at_zone_boundary_cm-1": {"q = (1/2, 0, 0)": [49, 49, 61, 61, 93, 93, 97, 97, 106, 106, 158, 158, 161, 161, 162, 162, 167, 167, 190, 190, 193, 193, 205, 205, 208, 208, 232, 232, 242, 242, 245, 245, 263, 263, 268, 268, 285, 285, 301, 301, 304, 304, 313, 313, 319, 319, 343, 343, 408, 408, 433, 433, 455, 455, 493, 493, 534, 534, 563, 563, 571, 571, 582, 582, 607, 607, 628, 628, 931, 931, 935, 935, 940, 940, 979, 979, 1010, 1010, 1055, 1055, 1077, 1077, 1123, 1123], "q = (0, 0, 1/2)": [72, 72, 94, 94, 113, 113, 115, 115, 116, 116, 140, 140, 152, 152, 172, 172, 186, 186, 188, 188, 194, 194, 209, 209, 214, 214, 225, 225, 231, 231, 239, 239, 245, 245, 268, 268, 272, 272, 277, 277, 289, 289, 306, 306, 313, 313, 342, 342, 419, 419, 440, 440, 472, 472, 505, 505, 533, 533, 558, 558, 566, 566, 567, 567, 614, 614, 627, 627, 934, 934, 940, 940, 950, 950, 954, 954, 1007, 1007, 1041, 1041, 1097, 1097, 1126, 1126], "q = (1/2, 0, 1/2)": [72, 72, 97, 97, 105, 105, 111, 111, 113, 113, 149, 149, 153, 153, 169, 169, 183, 183, 190, 190, 199, 199, 211, 211, 226, 226, 227, 227, 230, 230, 238, 238, 239, 239, 268, 268, 272, 272, 277, 277, 290, 290, 294, 294, 313, 313, 344, 344, 419, 419, 439, 439, 477, 477, 502, 502, 533, 533, 559, 559, 567, 567, 567, 567, 615, 615, 626, 626, 934, 934, 940, 940, 950, 950, 954, 954, 1014, 1014, 1033, 1033, 1095, 1095, 1128, 1128], "q = (0, 1/2, 0)": [94, 94, 94, 94, 112, 112, 122, 122, 122, 122, 156, 156, 156, 156, 178, 178, 179, 179, 190, 190, 207, 207, 209, 209, 210, 210, 218, 218, 244, 244, 246, 246, 252, 252, 262, 262, 265, 265, 302, 302, 305, 305, 307, 307, 323, 323, 338, 338, 421, 421, 422, 422, 471, 471, 476, 476, 546, 546, 558, 558, 572, 572, 574, 574, 616, 616, 617, 617, 935, 935, 935, 935, 960, 960, 995, 995, 1033, 1033, 1047, 1047, 1069, 1069, 1087, 1087], "q = (1/2, 1/2, 0)": [96, 96, 96, 96, 107, 107, 107, 107, 143, 143, 143, 143, 170, 170, 170, 170, 195, 195, 195, 195, 203, 203, 203, 203, 212, 212, 212, 212, 232, 232, 232, 232, 259, 259, 259, 259, 289, 289, 289, 289, 309, 309, 309, 309, 332, 332, 332, 332, 421, 421, 421, 421, 474, 474, 474, 474, 550, 550, 550, 550, 573, 573, 573, 573, 617, 617, 617, 617, 935, 935, 935, 935, 971, 971, 971, 971, 1044, 1044, 1044, 1044, 1079, 1079, 1079, 1079], "q = (1/2, 1/2, 1/2)": [104, 104, 104, 104, 142, 142, 142, 142, 149, 149, 149, 149, 168, 168, 168, 168, 188, 188, 188, 188, 194, 194, 194, 194, 212, 212, 212, 212, 225, 225, 225, 225, 262, 262, 262, 262, 275, 275, 275, 275, 303, 303, 303, 303, 320, 320, 320, 320, 433, 433, 433, 433, 487, 487, 487, 487, 547, 547, 547, 547, 567, 567, 567, 567, 617, 617, 617, 617, 935, 935, 935, 935, 972, 972, 972, 972, 1022, 1022, 1022, 1022, 1106, 1106, 1106, 1106], "q = (0, 1/2, 1/2)": [112, 112, 114, 114, 139, 139, 142, 142, 146, 146, 149, 149, 154, 154, 168, 168, 178, 178, 189, 189, 190, 190, 205, 205, 207, 207, 215, 215, 225, 225, 232, 232, 250, 250, 269, 269, 270, 270, 287, 287, 294, 294, 308, 308, 317, 317, 324, 324, 432, 432, 435, 435, 481, 481, 492, 492, 543, 543, 552, 552, 564, 564, 569, 569, 616, 616, 619, 619, 934, 934, 935, 935, 967, 967, 975, 975, 1012, 1012, 1037, 1037, 1097, 1097, 1111, 1111]}, "dispersion_cm-1": {"(ζ, 0, 0)": {"ζ = 0": [0, 0, 0, 60, 97, 104, 105, 107, 110, 132, 152, 153, 159, 161, 161, 162, 170, 172, 183, 184, 184, 191, 208, 210, 210, 219, 233, 236, 240, 241, 241, 248, 262, 267, 268, 269, 270, 281, 299, 300, 310, 311, 311, 313, 314, 322, 339, 348, 404, 414, 427, 436, 451, 461, 484, 499, 533, 534, 561, 566, 570, 571, 576, 585, 604, 610, 626, 629, 929, 933, 934, 936, 940, 940, 976, 983, 1003, 1017, 1053, 1056, 1076, 1078, 1119, 1122], "ζ = 1/4*": [27, 31, 47, 59, 90, 97, 100, 106, 109, 130, 146, 154, 158, 160, 162, 167, 170, 172, 179, 185, 193, 194, 207, 209, 210, 213, 232, 236, 237, 244, 244, 244, 264, 265, 268, 268, 277, 284, 299, 301, 308, 308, 312, 314, 315, 321, 340, 347, 405, 412, 429, 435, 452, 459, 487, 497, 533, 534, 562, 565, 571, 571, 578, 584, 605, 609, 627, 629, 930, 933, 935, 936, 940, 940, 977, 982, 1005, 1015, 1054, 1056, 1076, 1077, 1121, 1123], "ζ = 1/2": [49, 49, 61, 61, 93, 93, 97, 97, 106, 106, 158, 158, 161, 161, 162, 162, 167, 167, 190, 190, 193, 193, 205, 205, 208, 208, 232, 232, 242, 242, 245, 245, 263, 263, 268, 268, 285, 285, 301, 301, 304, 304, 313, 313, 319, 319, 343, 343, 408, 408, 433, 433, 455, 455, 493, 493, 534, 534, 563, 563, 571, 571, 582, 582, 607, 607, 628, 628, 931, 931, 935, 935, 940, 940, 979, 979, 1010, 1010, 1055, 1055, 1077, 1077, 1123, 1123]}, "(0, ζ, 0)": {"ζ = 0": [0, 0, 0, 60, 97, 104, 105, 107, 110, 132, 152, 153, 159, 161, 161, 162, 165, 170, 177, 184, 191, 191, 208, 210, 214, 219, 233, 236, 240, 241, 248, 256, 257, 267, 268, 268, 269, 270, 281, 301, 305, 310, 311, 311, 313, 336, 339, 361, 404, 414, 427, 439, 451, 461, 484, 496, 533, 556, 561, 561, 566, 570, 571, 585, 604, 610, 621, 626, 933, 934, 936, 940, 940, 976, 983, 1003, 1017, 1020, 1039, 1053, 1056, 1076, 1080, 1122], "ζ = 1/4*": [45, 50, 88, 89, 111, 112, 112, 120, 131, 134, 135, 144, 154, 166, 166, 166, 172, 181, 188, 188, 192, 198, 201, 207, 213, 217, 218, 228, 239, 247, 250, 251, 254, 260, 262, 262, 276, 277, 287, 300, 302, 308, 309, 316, 318, 331, 337, 350, 409, 418, 425, 432, 460, 464, 479, 490, 534, 556, 560, 560, 569, 569, 572, 581, 608, 612, 620, 624, 930, 933, 939, 939, 948, 970, 989, 1000, 1024, 1031, 1038, 1052, 1061, 1076, 1077, 1109], "ζ = 1/2": [94, 94, 94, 94, 112, 112, 122, 122, 122, 122, 156, 156, 156, 156, 178, 178, 179, 179, 190, 190, 207, 207, 209, 209, 210, 210, 218, 218, 244, 244, 246, 246, 252, 252, 262, 262, 265, 265, 302, 302, 305, 305, 307, 307, 323, 323, 338, 338, 421, 421, 422, 422, 471, 471, 476, 476, 546, 546, 558, 558, 572, 572, 574, 574, 616, 616, 617, 617, 935, 935, 935, 935, 960, 960, 995, 995, 1033, 1033, 1047, 1047, 1069, 1069, 1087, 1087]}, "(0, 0, ζ)": {"ζ = 0": [0, 0, 0, 60, 97, 104, 105, 107, 110, 132, 153, 153, 159, 161, 162, 164, 165, 170, 177, 184, 184, 202, 208, 210, 210, 220, 233, 236, 240, 241, 241, 248, 257, 267, 268, 268, 270, 281, 286, 299, 301, 310, 311, 313, 314, 327, 336, 369, 404, 414, 427, 436, 451, 461, 487, 496, 533, 534, 561, 564, 566, 570, 571, 585, 610, 621, 626, 627, 929, 933, 934, 936, 940, 940, 976, 983, 1003, 1017, 1020, 1056, 1076, 1080, 1109, 1145], "ζ = 1/4*": [56, 64, 65, 92, 94, 95, 107, 112, 116, 126, 141, 156, 157, 160, 165, 171, 173, 180, 184, 186, 193, 200, 203, 204, 210, 215, 217, 223, 228, 246, 250, 253, 257, 257, 261, 269, 272, 277, 279, 287, 300, 301, 304, 309, 314, 315, 337, 358, 412, 416, 433, 439, 464, 467, 495, 501, 533, 534, 560, 561, 567, 569, 570, 572, 608, 620, 627, 629, 934, 935, 935, 939, 940, 940, 968, 974, 1005, 1012, 1025, 1060, 1085, 1099, 1101, 1140], "ζ = 1/2": [72, 72, 94, 94, 113, 113, 115, 115, 116, 116, 140, 140, 152, 152, 172, 172, 186, 186, 188, 188, 194, 194, 209, 209, 214, 214, 225, 225, 231, 231, 239, 239, 245, 245, 268, 268, 272, 272, 277, 277, 289, 289, 306, 306, 313, 313, 342, 342, 419, 419, 440, 440, 472, 472, 505, 505, 533, 533, 558, 558, 566, 566, 567, 567, 614, 614, 627, 627, 934, 934, 940, 940, 950, 950, 954, 954, 1007, 1007, 1041, 1041, 1097, 1097, 1126, 1126]}}, "density_of_states": {"bin_width_cm-1": 100, "percent_of_modes": [4, 22, 23, 8, 9, 10, 5, 0, 0, 10, 8, 2]}, "mean_frequency_cm-1": 438, "mean_frequency_by_element_cm-1": {"Na": 220, "Fe": 192, "P": 638, "O": 503}, "debye_temperature_of_the_mean_frequency_K": 839, "widest_gap_cm-1": 299, "branch_groups": [{"branches": 48, "range_cm-1": [0, 369], "kinetic_energy_percent": {"O": 42, "Na": 25, "Fe": 25}}, {"branches": 4, "range_cm-1": [404, 440], "kinetic_energy_percent": {"O": 97}}, {"branches": 4, "range_cm-1": [451, 505], "kinetic_energy_percent": {"O": 97}}, {"branches": 8, "range_cm-1": [533, 585], "kinetic_energy_percent": {"O": 76, "P": 23}}, {"branches": 4, "range_cm-1": [604, 630], "kinetic_energy_percent": {"O": 79, "P": 19}}, {"branches": 16, "range_cm-1": [929, 1145], "kinetic_energy_percent": {"O": 68, "P": 32}}], "zero_point_energy_meV_per_atom": 81.4, "vibrational_free_energy_meV_per_atom": {"50 K": 81, "100 K": 80, "200 K": 72, "298 K": 57, "600 K": -23, "1000 K": -181}, "vibrational_entropy_J_per_K_mol_atoms": {"50 K": 0.9, "100 K": 4.2, "200 K": 11.6, "298 K": 17.8, "600 K": 31.8, "1000 K": 43.6}, "isochoric_heat_capacity_J_per_K_mol_atoms": {"50 K": 2.4, "100 K": 7.5, "200 K": 13.9, "298 K": 17.4, "600 K": 22.1, "1000 K": 23.8}, "isochoric_specific_heat_at_298_K_J_per_g_K": 0.702, "mean_on_site_force_constant_N_per_m": {"Na": 76, "Fe": 145, "P": 996, "O": 326}, "rms_displacement_along_one_axis_at_298_K_Å": {"Na": 0.113, "Fe": 0.081, "P": 0.069, "O": 0.09}, "rms_displacement_along_one_axis_at_0_K_Å": {"Na": 0.064, "Fe": 0.043, "P": 0.04, "O": 0.057}, "rms_displacement_by_axis_at_298_K_Å": {"Na": {"a": 0.138, "b": 0.105, "c": 0.092}, "Fe": {"a": 0.077, "b": 0.08, "c": 0.085}, "P": {"a": 0.069, "b": 0.071, "c": 0.066}, "O": {"a": 0.092, "b": 0.093, "c": 0.085}}}, "ground_state": {"method": "r²SCAN+U", "program": "dft", "energy_above_hull_meV_per_atom": 7, "magnetic_order": "antiferromagnetic"}, "notes_on_the_results": {"notes": ["The zone's boundary is listed only where a wave doubles the cell. The softest mode there has 36% of its kinetic energy on O, 30% on Fe, 17% on P and 17% on Na, and moves the atoms mostly along b.", "The forces are those of its calculated antiferromagnetic order at 0 K.", "The remaining notes are on the crystal's structure and ground state.", "The crystal lies 7 meV per atom above another structure of this formula, a measured one (COD 4001804) in space group Pnma too but with its atoms arranged differently."]}, "run_times": {"this_property": ["r²SCAN+U single point, 115 runs (spin-polarised): from 27 s (28 atoms, 64 k-points) to 2.4 min (56 atoms, 32 k-points) on 16 vCPUs (AMD EPYC), summing to 2.3 h.", "PBEsol+U single point, 2 runs (28 atoms, 36 k-points, spin-polarised): 28 to 35 s each on 4 vCPUs (AMD EPYC).", "PBEsol+U single point (28 atoms, 120 k-points, spin-polarised): 26 s on 16 vCPUs (AMD EPYC).", "PBEsol+U search for the lowest filling of the orbitals (28 atoms, 8 k-points, spin-polarised, light settings): 33 s on 4 vCPUs (AMD EPYC).", "PBEsol+U relaxation (28 atoms, 36 k-points, spin-polarised, 6 steps): 42 s on 16 vCPUs (AMD EPYC).", "PBEsol+U single point with band energies, 2 runs (28 atoms, 120 k-points, spin-polarised): 28 s (bands at 8 k-points) and 40 s (bands at 72 k-points) on 16 vCPUs (AMD EPYC).", "PBEsol+U DFPT permittivity and Born charges with their ground state (28 atoms, 36 k-points, spin-polarised): 6.0 min on 16 vCPUs (AMD EPYC).", "phonopy, phonon spectrum and thermal properties from given force constants (28 atoms): 6 s on 4 vCPUs (AMD EPYC).", "phonopy, phonon density of states from given force constants (28 atoms): 3 s on 4 vCPUs (AMD EPYC).", "phonopy, phonon dispersion from given force constants (28 atoms): 2 s on 4 vCPUs (Intel Xeon).", "Together these used 40 vCPU-hours."]}}